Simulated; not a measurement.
{"formula": "NbC", "space_group": "Fm-3m", "property": "relaxed structure and formation energy", "method": {"name": "r²SCAN", "program": "dft", "known_error": "On alloys and other crystals with few anions or none in our tests, it missed measured formation enthalpies by 0.05 eV per atom and volumes by 1.5% on average. Its competing phases and elements may have used one too. Put on one zero, their energies agreed within 0.13 meV per atom in nine of ten, but about one magnetic run in fifty ended in another state."}, "notes": ["A learned potential took the relaxation's first steps, and DFT finished it. No distortion of lower symmetry was looked for, except any that an order of spins or orbitals brings, so the crystal may be unstable against one.", "The hull is built from a list of measured and predicted phases of these elements, in the same method. Most of those were relaxed by a learned potential and then loosely by DFT, which in a few left the potential's cell as it was.", "In our tests the cohesive energies of 22 transition metals missed by 0.4 eV per atom on average, and a compound carries its elements' errors in proportion.", "The states at the Fermi level are averaged over about 0.1 eV.", "The formation energy is relative to bcc Nb and graphite."], "values": {"formation_energy_eV_per_atom": -0.636, "energy_above_hull_meV_per_atom": 7, "cohesive_energy_eV_per_atom": 7.66, "band_gap_eV": 0.0, "states_at_fermi_level_per_eV_per_atom": 0.35, "unenhanced_sommerfeld_coefficient_mJ_per_K2_per_mol_of_atoms": 0.83, "density_g_per_cm3": 7.74, "volume_Å3_per_atom": 11.25, "magnetic_order": "none", "dimensions_of_bonding": 3, "is_polar": false, "nearest_neighbours_Å": {"Nb–C": 2.24}, "neighbours": {"Nb": "6 C at 2.24 Å and 12 Nb at 3.17 Å [NbC₆ octahedron]", "C": "6 Nb at 2.24 Å"}, "lowest_mixture_of_other_formulas": [{"formula": "Nb6C5", "space_group": "P3_112", "share_of_atoms": 0.917, "formation_energy_eV_per_atom": -0.702, "structure_is_by_analogy": true}, {"formula": "C", "share_of_atoms": 0.083}], "energy_above_that_mixture_meV_per_atom": 7}, "measured": ["Measured at an unlisted temperature: a = 4.469 Å (Wyckoff, Crystal Structures, volume 1, 1963; COD 9008682). The relaxed volume is 0.9% larger.", "The measured enthalpy of formation is −0.731 eV per atom, taken here to be of the form with space group Fm-3m (quoted by Ahmed et al., arXiv:2209.11551, 2022).", "The measured bulk modulus is 300 GPa, at room temperature (quoted by Lu et al., Acta Materialia, 2007).", "The measured isotropic shear modulus is 198 GPa, at room temperature (quoted by Lu et al., Acta Materialia, 2007).", "The measured isotropic Young's modulus is 488 GPa, at room temperature (quoted by Lu et al., Acta Materialia, 2007).", "The measured isotropic Poisson's ratio is 0.22, at room temperature (quoted by Lu et al., Acta Materialia, 2007).", "The measured hardness is 18 GPa, a Vickers hardness (quoted by Chen et al., arXiv:1102.4063, 2011).", "The measured Debye temperature is 790 K, from the low-temperature heat capacity, on a pressed powder (Shang et al., arXiv:2006.02321, 2020).", "The measured melting point is 3873 K (quoted by Magnuson et al., arXiv:2112.14099, 2021).", "The measured mean linear thermal expansion is 7.21 × 10⁻⁶/K, as a mean over that range, from 296 to 1,273 K, by optical dilatometry, on a dense, pure sample (Brizes, thesis, 1970).", "The measured electron–phonon coupling is about 0.6, from the critical temperature with a pseudopotential of 0.13, by McMillan's formula, on a pressed powder (Shang et al., arXiv:2006.02321, 2020).", "The measured superconducting critical temperature is 11.5 K, by magnetic susceptibility, on a single crystal (Yan et al., arXiv:2010.14259, 2020).", "The measured Sommerfeld coefficient is 3 ± 0.4 mJ/K² per mole of formula units, from the normal state's heat capacity, on a pressed powder (Shang et al., arXiv:2006.02321, 2020).", "A measured enthalpy of formation is usually for about 298 K, and from the elements in their standard states. It includes zero-point motion and the heat that the compound and its elements take up from 0 K, which a calculated formation energy leaves out.", "Measured: Sommerfeld coefficient 1.42 mJ/(K²·mol of atoms) (nearly stoichiometric composition).", "Measured: band gap 0 eV (NaCl type, a metal, no gap).", "Measured: cohesive energy 8.31 eV per atom (NaCl type).", "Measured: cohesive energy 8.17 eV per atom (cubic, atomization energy from thermochemical data at 298 K).", "Measured: cohesive energy 8.25 eV per atom (NaCl type).", "Measured: density 7.82 g/cm³ (face-centred cubic).", "Measured: density 7.79 g/cm³ (NaCl type, X-ray density).", "Measured: density 7.82 g/cm³ (cubic, theoretical (fully dense)).", "Measured: formation enthalpy -134.9 kJ/mol (298 K).", "Measured: formation enthalpy -138 kJ/mol (298 K).", "Measured: formation enthalpy -141 kJ/mol.", "Measured: volume 11.16 Å³/atom (diffraction)."], "structure": {"cell": {"a": 4.482}, "sites": [["Nb", "4a", 0, 0, 0], ["C", "4b", 0.5, 0.5, 0.5]], "relaxed_in": "r²SCAN", "before_relaxation": {"source": "a measured one from the Crystallography Open Database", "space_group": "Fm-3m", "cell": {"a": 4.469}, "sites": [["Nb", "4a", 0, 0, 0], ["C", "4b", 0.5, 0.5, 0.5]]}}, "notes_on_the_results": {"notes": ["Through its 6 C, Nb shares edges with 12 Nb, and corners with 6 Nb (Nb–C–Nb 180°).", "Another structure of this formula, one from the Materials Project in space group P6_3/mmc, lies 108 meV per atom above the crystal.", "The relaxed crystal is itself among the listed phases, one from the Materials Project, and the Materials Project or the COD lists a sample in its space group.", "No lower state came from starting with parallel spins."]}, "run_times": {"relaxation_and_ground_state": ["r²SCAN single point, 4 runs (2 atoms): from 2 s to 5 s (both of those: 13×13×13 k-mesh, spin-polarised, light settings) on 4 vCPUs (AMD EPYC), summing to 12 s.", "r²SCAN relaxation, 2 runs (2 atoms): 3 s (21×21×21 k-mesh, 2 steps) and 4 s (16×16×16 k-mesh, 5 steps) on 4 vCPUs (AMD EPYC).", "r²SCAN single point with band energies (2 atoms, 12×12×12 k-mesh, bands at 298 k-points): 3 s on 4 vCPUs (AMD EPYC).", "Together these used 88 vCPU-seconds."]}}